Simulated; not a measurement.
{"material": "Au₃Cu on InGaAs₂(001)", "family": "metallic compounds on III–V and II–VI semiconductors", "design": {"semiconductor": "InGaAs2", "face": "(001)", "contact": "Au3Cu"}, "name": "Au₃Cu on InGaAs₂(001)", "semiconductor": "InGaAs2", "semiconductor_face": "(001)", "contact": "Au3Cu", "contact_structure": "relaxed from COD 1510492", "contact_space_group": "Pm-3m", "spin": "none, so any magnetic order is left out", "terminating_element": null, "segregated_element": null, "method": "Periodic cells of alternating semiconductor and contact, each with two interfaces and its own orientation of the contact, which takes the strain. The learned potential PET-MAD chose each cell's endings and arrangement. Our DFT code then relaxed all but the semiconductor's middle in r²SCAN (PAW, 480 eV). A barrier joins r²SCAN's Fermi level to the bulk's HSE06 band edges through the electrostatic potential in that middle, with spin–orbit coupling in the valence edge. It and the interface energy are means of the cell's two interfaces. The interface energy is against the bulk semiconductor and the strained contact, whose strain energy is the learned potential's, at the chemical potentials given, which are in the middle of any range that is left free, and against the pure element for any added atoms. That with no reservoir has each cell at the potentials that favour it least, of those that the two crystals allow with the difference between the two mixed elements held as given. A relaxation has settled once its forces are under 0.12 eV/Å and the next step promises under 0.03 eV, or once they are under 0.35 eV/Å and two steps have gained under 0.03 eV.", "check_against_measurements": {"summary": "This method failed its comparison with measurements on such contacts. Against 47 published barriers of cleanly laid contacts on III–V crystals, nearly all pure metals and two on an antimony-covered face, it was 0.30 eV off (root mean square), and 0.19 eV too low on average. The difference between two contacts on one crystal was 0.22 eV off, which is worse than the 0.17 eV of predicting none, though the difference between two semiconductors under one metal did beat that. These compounds, the ordered alloys and interface energies are unchecked. So these values are this method's, and aren't known to be a real contact's.", "properties": {}}, "notes": ["arsenic's chemical potential is against its layers as r²SCAN relaxed them, which lie much further apart than in grey arsenic", "every interface is clean and at 0 K; the search lets the outer 3 to 4 Å of each crystal mix, which for a reactive metal can take up most or all of the contact, as that may be only 11 Å thick", "the search is short and can miss the lowest arrangement, and the barriers have no image lowering or band bending", "the k-mesh is shifted to leave out the zone's centre, so states at a band's very edge aren't sampled; a negative barrier means that the Fermi level lies in the band, and its size is rough", "VASP supplied the band edges' small steps from the k-mesh to the true extrema, and the spin–orbit shift", "the two mixed elements' chemical potentials differ as the energies of formation of InAs and GaAs do, or as nearly as the contact allows", "InGaAs₂ is an ordered crystal, which stands for the alloy with equal parts"], "caution": "Some of these results are doubtful; see the notes after them.", "electron_barrier_eV": 0.08, "hole_barrier_eV": 0.43, "hse06_band_gap_eV": 0.52, "interface_energy_J_per_m2": 0.56, "interface_energy_with_no_reservoir_J_per_m2": 0.77, "values_are": "means over the cells", "cells_without_a_result": 0, "barrier_standard_error_eV": 0.07, "barrier_standard_error_is": "from the 0.14 eV by which such a contact's cells usually scatter", "chemical_potentials_against_the_elements_eV": {"In": -0.36, "Ga": -0.49, "As": -0.36, "Au": -0.01, "Cu": -0.05}, "cells": [{"contact_face": "(100)", "contact_strains_percent": [3.6, 3.6], "area_angstrom2": 69.0, "formula": "As32Au44Cu12Ga16In20", "electron_barrier_eV": 0.08, "hole_barrier_eV": 0.43, "interface_energy_J_per_m2": 0.34, "k_mesh": [4, 4, 1], "largest_force_eV_per_angstrom": 0.033, "relaxation_settled": true, "thickest_mixed_layer_angstrom": 0.0, "contact_atoms": 56, "contact_atoms_over_3.6_angstrom_from_the_semiconductors": 40, "structure_from_the_learned_potential": {"lattice_angstrom": [[8.308, 0.0, 0.0], [0.0, 8.308, 0.0], [-4.152, 4.125, 39.269]], "species": ["Cu", "Cu", "Cu", "Cu", "Au", "Au", "Au", "Au", "Au", "Au", "Au", "Au", "Au", "Au", "Au", "Au", "In", "In", "In", "In", "As", "As", "As", "As", "Ga", "Ga", "Ga", "Ga", "As", "As", "As", "As", "In", "In", "In", "In", "As", "As", "As", "As", "Ga", "Ga", "Ga", "Ga", "As", "As", "As", "As", "In", "In", "In", "In", "As", "As", "As", "As", "Ga", "Ga", "Ga", "Ga", "As", "As", "As", "As", "In", "In", "In", "In", "As", "As", "As", "As", "Ga", "Ga", "Ga", "Ga", "As", "As", "As", "As", "In", "In", "In", "In", "Au", "Au", "Au", "Au", "Au", "Au", "Au", "Au", "Au", "Au", "Au", "Au", "Cu", "Cu", "Cu", "Cu", "Au", "Au", "Au", "Au", "Au", "Au", "Au", "Au", "Cu", "Au", "Cu", "Au", "Cu", "Au", "Cu", "Au", "Au", "Au", "Au", "Au", "Au", "Au", "Au", "Au"], "cartesian_positions_angstrom": [[8.304, 4.166, -14.222], [4.151, 4.17, -14.221], [8.306, 0.011, -14.221], [4.151, 0.02, -14.221], [2.072, 6.24, -14.203], [6.226, 2.086, -14.203], [2.073, 2.086, -14.203], [6.227, 6.24, -14.203], [4.151, 6.253, -12.351], [8.305, 2.09, -12.35], [4.151, 2.098, -12.348], [8.305, 6.242, -12.348], [6.229, 0.012, -12.18], [2.074, 4.167, -12.18], [6.227, 4.167, -12.18], [2.073, 0.012, -12.18], [6.232, 6.245, -10.312], [2.078, 6.245, -10.312], [2.077, 2.09, -10.312], [6.232, 2.091, -10.312], [8.31, 6.235, -8.665], [8.309, 2.081, -8.665], [4.156, 6.234, -8.665], [4.155, 2.08, -8.665], [0.004, 0.003, -7.284], [8.313, 4.158, -7.284], [4.158, 0.003, -7.284], [4.159, 4.157, -7.284], [6.235, 8.308, -5.926], [6.235, 4.154, -5.926], [2.081, 0.0, -5.926], [2.081, 4.154, -5.926], [6.231, 6.231, -4.323], [6.231, 2.077, -4.323], [2.077, 6.231, -4.323], [2.077, 2.077, -4.323], [0.0, 6.231, -2.726], [8.308, 2.077, -2.726], [4.154, 6.231, -2.726], [4.154, 2.077, -2.726], [0.0, 0.0, -1.363], [8.308, 4.154, -1.363], [4.154, 0.0, -1.363], [4.154, 4.154, -1.363], [6.231, 8.308, 0.0], [6.231, 4.154, 0.0], [2.077, 0.0, 0.0], [2.077, 4.154, 0.0], [6.231, 6.231, 1.597], [6.231, 2.077, 1.597], [2.077, 6.231, 1.597], [2.077, 2.077, 1.597], [0.0, 6.231, 3.195], [8.308, 2.077, 3.195], [4.154, 6.231, 3.195], [4.154, 2.077, 3.195], [0.0, 0.0, 4.557], [8.308, 4.154, 4.557], [4.154, 0.0, 4.557], [4.154, 4.154, 4.557], [6.232, 8.303, 5.929], [6.232, 4.149, 5.93], [2.077, -0.005, 5.929], [2.077, 4.149, 5.93], [2.074, 2.072, 7.526], [6.228, 6.227, 7.526], [2.074, 6.227, 7.525], [6.228, 2.072, 7.526], [4.151, 2.07, 9.13], [8.306, 6.223, 9.13], [4.151, 6.223, 9.13], [8.306, 2.07, 9.13], [4.153, 8.3, 10.489], [-0.001, 8.3, 10.49], [4.151, 4.146, 10.49], [8.305, 4.146, 10.49], [6.228, 4.138, 11.872], [2.074, 4.138, 11.871], [6.23, 8.292, 11.871], [2.077, 8.292, 11.871], [2.075, 6.214, 13.52], [6.222, 6.214, 13.52], [2.074, 2.06, 13.52], [6.221, 2.06, 13.52], [8.301, 2.056, 15.383], [8.302, 6.208, 15.383], [4.148, 6.208, 15.386], [4.147, 2.052, 15.386], [6.222, 8.287, 15.554], [2.073, 4.133, 15.555], [6.238, 4.133, 15.555], [2.053, 8.287, 15.555], [6.224, 6.211, 17.405], [2.073, 2.057, 17.405], [6.224, 2.057, 17.405], [2.074, 6.211, 17.405], [4.143, 8.294, 17.426], [4.154, 4.139, 17.427], [8.297, 8.293, 17.433], [-0.001, 4.139, 17.433], [8.305, 6.213, 19.319], [2.074, 4.135, 19.323], [8.305, 2.059, 19.319], [2.073, 8.289, 19.323], [4.151, 6.214, 19.321], [6.228, 4.135, 19.323], [4.151, 2.059, 19.321], [6.227, 8.289, 19.323], [8.305, 4.137, 21.236], [2.074, 6.212, 21.237], [8.305, 8.291, 21.236], [2.074, 2.058, 21.237], [4.151, 4.137, 21.237], [6.228, 6.212, 21.237], [4.151, 8.291, 21.237], [6.229, 2.058, 21.237], [8.307, 6.214, 23.148], [2.075, 4.135, 23.154], [8.307, 2.06, 23.15], [2.075, 8.289, 23.154], [4.153, 6.213, 23.149], [6.23, 4.135, 23.154], [4.153, 2.059, 23.149], [6.23, 8.289, 23.154]]}, "structure_relaxed_in_r2scan": {"lattice_angstrom": [[8.308, 0.0, 0.0], [0.0, 8.308, 0.0], [-4.155, 4.125, 39.153]], "species": ["Cu", "Cu", "Cu", "Cu", "Au", "Au", "Au", "Au", "Au", "Au", "Au", "Au", "Au", "Au", "Au", "Au", "In", "In", "In", "In", "As", "As", "As", "As", "Ga", "Ga", "Ga", "Ga", "As", "As", "As", "As", "In", "In", "In", "In", "As", "As", "As", "As", "Ga", "Ga", "Ga", "Ga", "As", "As", "As", "As", "In", "In", "In", "In", "As", "As", "As", "As", "Ga", "Ga", "Ga", "Ga", "As", "As", "As", "As", "In", "In", "In", "In", "As", "As", "As", "As", "Ga", "Ga", "Ga", "Ga", "As", "As", "As", "As", "In", "In", "In", "In", "Au", "Au", "Au", "Au", "Au", "Au", "Au", "Au", "Au", "Au", "Au", "Au", "Cu", "Cu", "Cu", "Cu", "Au", "Au", "Au", "Au", "Au", "Au", "Au", "Au", "Cu", "Au", "Cu", "Au", "Cu", "Au", "Cu", "Au", "Au", "Au", "Au", "Au", "Au", "Au", "Au", "Au"], "cartesian_positions_angstrom": [[8.306, 4.166, -14.188], [4.152, 4.168, -14.187], [8.307, 0.011, -14.187], [4.152, 0.015, -14.187], [2.074, 6.242, -14.188], [6.228, 2.088, -14.188], [2.075, 2.088, -14.188], [6.229, 6.242, -14.188], [4.152, 6.246, -12.357], [8.306, 2.088, -12.357], [4.152, 2.091, -12.356], [8.306, 6.241, -12.357], [6.23, 0.011, -12.172], [2.075, 4.165, -12.172], [6.229, 4.165, -12.172], [2.075, 0.011, -12.172], [6.23, 6.242, -10.334], [2.077, 6.242, -10.334], [2.077, 2.087, -10.334], [6.23, 2.087, -10.334], [8.308, 6.236, -8.676], [8.308, 2.082, -8.676], [4.154, 6.235, -8.675], [4.154, 2.081, -8.675], [0.002, 0.004, -7.302], [8.31, 4.158, -7.302], [4.156, 0.003, -7.301], [4.156, 4.157, -7.301], [6.233, 8.309, -5.928], [6.233, 4.155, -5.928], [2.078, 0.001, -5.928], [2.078, 4.155, -5.928], [6.231, 6.231, -4.323], [6.231, 2.077, -4.323], [2.077, 6.231, -4.323], [2.077, 2.077, -4.323], [0.0, 6.231, -2.726], [8.308, 2.077, -2.726], [4.154, 6.231, -2.726], [4.154, 2.077, -2.726], [0.0, 0.0, -1.363], [8.308, 4.154, -1.363], [4.154, 0.0, -1.363], [4.154, 4.154, -1.363], [6.231, 8.308, 0.0], [6.231, 4.154, 0.0], [2.077, 0.0, 0.0], [2.077, 4.154, 0.0], [6.231, 6.231, 1.597], [6.231, 2.077, 1.597], [2.077, 6.231, 1.597], [2.077, 2.077, 1.597], [0.0, 6.231, 3.195], [8.308, 2.077, 3.195], [4.154, 6.231, 3.195], [4.154, 2.077, 3.195], [0.0, 0.0, 4.557], [8.308, 4.154, 4.557], [4.154, 0.0, 4.557], [4.154, 4.154, 4.557], [6.231, 8.302, 5.932], [6.231, 4.148, 5.931], [2.076, -0.006, 5.932], [2.077, 4.148, 5.931], [2.075, 2.071, 7.54], [6.229, 6.224, 7.54], [2.075, 6.224, 7.54], [6.229, 2.071, 7.54], [4.152, 2.067, 9.147], [8.306, 6.223, 9.147], [4.152, 6.223, 9.147], [8.306, 2.067, 9.147], [4.153, 8.298, 10.524], [-0.001, 8.298, 10.525], [4.151, 4.144, 10.522], [8.306, 4.144, 10.522], [6.228, 4.142, 11.898], [2.074, 4.142, 11.899], [6.23, 8.296, 11.9], [2.076, 8.296, 11.9], [2.075, 6.218, 13.562], [6.223, 6.218, 13.562], [2.075, 2.063, 13.562], [6.223, 2.063, 13.562], [8.303, 2.06, 15.402], [8.303, 6.214, 15.402], [4.149, 6.214, 15.404], [4.149, 2.059, 15.404], [6.227, 8.291, 15.592], [2.072, 4.137, 15.592], [6.234, 4.137, 15.592], [2.064, 8.291, 15.592], [6.225, 6.213, 17.428], [2.074, 2.059, 17.428], [6.224, 2.059, 17.428], [2.074, 6.213, 17.428], [4.146, 8.292, 17.423], [4.153, 4.138, 17.424], [8.3, 8.292, 17.428], [-0.002, 4.138, 17.428], [8.304, 6.214, 19.312], [2.073, 4.136, 19.314], [8.304, 2.06, 19.312], [2.072, 8.29, 19.314], [4.15, 6.214, 19.314], [6.228, 4.136, 19.314], [4.15, 2.059, 19.314], [6.226, 8.29, 19.314], [8.305, 4.137, 21.202], [2.073, 6.213, 21.2], [8.304, 8.291, 21.202], [2.073, 2.058, 21.2], [4.151, 4.137, 21.203], [6.228, 6.213, 21.2], [4.15, 8.29, 21.203], [6.228, 2.058, 21.2], [8.305, 6.214, 23.085], [2.074, 4.136, 23.087], [8.305, 2.06, 23.086], [2.074, 8.29, 23.087], [4.151, 6.213, 23.086], [6.229, 4.136, 23.087], [4.151, 2.059, 23.085], [6.228, 8.29, 23.087]]}}, {"contact_face": "(100)", "contact_strains_percent": [3.6, 3.6], "area_angstrom2": 86.3, "formula": "As40Au56Cu15Ga20In26", "electron_barrier_eV": 0.01, "hole_barrier_eV": 0.51, "interface_energy_J_per_m2": 0.57, "rough_electron_barriers_at_the_semiconductors_upper_and_lower_faces_from_the_field_in_its_middle_eV": [0.09, -0.08], "k_mesh": [4, 4, 1], "largest_force_eV_per_angstrom": 0.035, "relaxation_settled": true, "thickest_mixed_layer_angstrom": 0.2, "contact_atoms": 71, "contact_atoms_over_3.6_angstrom_from_the_semiconductors": 50, "structure_from_the_learned_potential": {"lattice_angstrom": [[4.154, 8.308, 0.0], [-8.308, 4.154, 0.0], [-2.988, 0.024, 39.697]], "species": ["Cu", "Cu", "Au", "Cu", "Au", "Cu", "Au", "Au", "Au", "Cu", "Au", "Au", "Au", "Au", "Au", "Au", "Au", "Au", "Au", "Au", "In", "Au", "In", "In", "In", "In", "In", "As", "As", "As", "As", "As", "Ga", "Ga", "Ga", "Ga", "Ga", "As", "As", "As", "As", "As", "In", "In", "In", "In", "In", "As", "As", "As", "As", "As", "Ga", "Ga", "Ga", "Ga", "Ga", "As", "As", "As", "As", "As", "In", "In", "In", "In", "In", "As", "As", "As", "As", "As", "Ga", "Ga", "Ga", "Ga", "Ga", "As", "As", "As", "As", "As", "In", "In", "In", "In", "In", "As", "As", "As", "As", "As", "Ga", "Ga", "Ga", "Ga", "Ga", "As", "As", "As", "As", "As", "In", "In", "In", "In", "In", "Au", "Au", "Au", "Au", "Au", "Au", "Au", "Au", "Au", "Au", "Au", "Cu", "Cu", "Au", "Au", "Cu", "Au", "Cu", "Au", "Cu", "Au", "Au", "Au", "Au", "Au", "Au", "Au", "Au", "Au", "Au", "Cu", "Au", "Cu", "Au", "Cu", "Au", "Cu", "Au", "Cu", "Au", "Au", "Au", "Au", "Au", "Au", "Au", "Au", "Au", "Au", "Au"], "cartesian_positions_angstrom": [[-0.531, 4.24, -14.551], [-6.341, 5.094, -14.572], [-5.87, 8.072, -14.598], [-3.052, 7.775, -14.547], [-3.565, 4.645, -14.514], [2.828, 6.861, -14.506], [-1.009, 1.316, -14.496], [-0.01, 7.407, -14.49], [-2.562, 10.562, -14.458], [0.184, 10.111, -14.469], [-1.764, 6.032, -12.883], [0.785, 2.576, -12.758], [1.158, 5.536, -12.722], [-4.599, 6.535, -12.649], [-2.33, 2.929, -12.679], [-4.323, 9.394, -12.545], [-5.232, 3.602, -12.407], [-3.874, 12.208, -12.444], [-1.419, 8.851, -12.434], [1.558, 8.409, -12.349], [-0.431, 4.272, -10.885], [-3.195, 4.648, -10.724], [-6.307, 5.664, -10.529], [2.195, 6.581, -10.396], [-2.109, 10.44, -10.313], [-2.018, 7.191, -10.246], [-2.222, 1.678, -10.161], [-4.241, 6.223, -8.799], [0.02, 2.021, -8.737], [0.059, 6.304, -8.718], [-4.157, 10.437, -8.674], [-0.083, 10.393, -8.574], [-4.102, 4.204, -7.289], [-4.178, 8.333, -7.333], [0.024, 0.014, -7.243], [0.014, 4.168, -7.349], [-0.01, 8.324, -7.221], [-6.196, 4.167, -5.923], [2.072, 4.147, -5.957], [2.09, 8.31, -5.908], [-2.037, 4.161, -5.947], [-2.115, 8.294, -5.932], [-2.077, 10.385, -4.323], [-6.231, 6.231, -4.323], [2.077, 6.231, -4.323], [-2.077, 2.077, -4.323], [-2.077, 6.231, -4.323], [-4.154, 2.077, -2.726], [-4.154, 6.231, -2.726], [-4.154, 10.385, -2.726], [0.0, 2.077, -2.726], [0.0, 6.231, -2.726], [-4.154, 4.154, -1.363], [-4.154, 8.308, -1.363], [0.0, 0.0, -1.363], [0.0, 4.154, -1.363], [0.0, 8.308, -1.363], [-6.231, 4.154, 0.0], [2.077, 4.154, 0.0], [2.077, 8.308, 0.0], [-2.077, 4.154, 0.0], [-2.077, 8.308, 0.0], [-2.077, 10.385, 1.597], [-6.231, 6.231, 1.597], [2.077, 6.231, 1.597], [-2.077, 2.077, 1.597], [-2.077, 6.231, 1.597], [-4.154, 2.077, 3.195], [-4.154, 6.231, 3.195], [-4.154, 10.385, 3.195], [0.0, 2.077, 3.195], [0.0, 6.231, 3.195], [-4.154, 4.154, 4.557], [-4.154, 8.308, 4.557], [0.0, 0.0, 4.557], [0.0, 4.154, 4.557], [0.0, 8.308, 4.557], [-6.229, 4.157, 5.928], [2.074, 4.142, 5.926], [2.078, 8.314, 5.92], [-2.077, 4.147, 5.933], [-2.077, 8.294, 5.919], [2.057, 6.233, 7.502], [-2.06, 10.374, 7.504], [-2.1, 6.228, 7.531], [-2.061, 2.07, 7.535], [-6.238, 6.227, 7.539], [-4.156, 10.377, 9.065], [-0.012, 6.254, 9.126], [0.007, 10.339, 9.132], [-4.164, 6.191, 9.149], [0.002, 2.108, 9.158], [-4.183, 8.317, 10.436], [-4.131, 12.437, 10.436], [-4.143, 4.077, 10.504], [-0.015, 4.221, 10.518], [-0.006, 8.291, 10.539], [-6.242, 4.042, 11.845], [2.091, 4.236, 11.86], [-2.146, 8.309, 11.876], [2.137, 8.262, 11.875], [-2.088, 4.16, 11.922], [-6.229, 6.21, 13.296], [-1.585, 2.026, 13.413], [-2.618, 6.271, 13.464], [-2.375, 10.319, 13.583], [2.413, 6.267, 13.595], [0.383, 2.217, 15.358], [-4.597, 5.999, 15.413], [-4.287, 8.923, 15.442], [-3.963, 11.805, 15.472], [-1.398, 8.436, 15.548], [1.434, 8.095, 15.594], [1.08, 5.075, 15.669], [-5.2, 3.123, 15.703], [-2.426, 2.756, 15.851], [-1.677, 5.561, 15.872], [-6.48, 4.95, 17.382], [-5.954, 7.631, 17.433], [-0.995, 0.961, 17.496], [-3.179, 7.312, 17.498], [2.75, 6.418, 17.516], [-2.72, 10.131, 17.498], [0.139, 9.648, 17.577], [-0.101, 6.874, 17.572], [-0.466, 3.777, 17.587], [-3.62, 4.438, 17.549], [-4.785, 6.007, 19.418], [0.647, 2.222, 19.53], [1.063, 5.182, 19.448], [-1.851, 5.591, 19.368], [-1.48, 8.47, 19.486], [-4.363, 8.915, 19.448], [-3.887, 11.826, 19.387], [1.506, 8.102, 19.459], [-2.306, 2.706, 19.414], [-5.214, 3.118, 19.367], [-6.003, 7.665, 21.368], [-6.373, 4.725, 21.371], [-0.205, 6.834, 21.327], [-0.64, 3.952, 21.346], [-2.686, 10.172, 21.334], [-3.149, 7.202, 21.36], [-1.031, 1.025, 21.355], [2.73, 6.436, 21.331], [-3.532, 4.352, 21.357], [0.215, 9.774, 21.334], [-4.766, 6.005, 23.382], [0.66, 2.264, 23.223], [1.052, 5.231, 23.232], [-1.886, 5.6, 23.293], [-1.436, 8.498, 23.194], [-4.37, 8.91, 23.252], [-3.949, 11.798, 23.23], [1.472, 8.084, 23.266], [-2.275, 2.663, 23.273], [-5.178, 3.077, 23.299]]}, "structure_relaxed_in_r2scan": {"lattice_angstrom": [[4.154, 8.308, 0.0], [-8.308, 4.154, 0.0], [-3.03, 0.017, 39.629]], "species": ["Cu", "Cu", "Au", "Cu", "Au", "Cu", "Au", "Au", "Au", "Cu", "Au", "Au", "Au", "Au", "Au", "Au", "Au", "Au", "Au", "Au", "In", "Au", "In", "In", "In", "In", "In", "As", "As", "As", "As", "As", "Ga", "Ga", "Ga", "Ga", "Ga", "As", "As", "As", "As", "As", "In", "In", "In", "In", "In", "As", "As", "As", "As", "As", "Ga", "Ga", "Ga", "Ga", "Ga", "As", "As", "As", "As", "As", "In", "In", "In", "In", "In", "As", "As", "As", "As", "As", "Ga", "Ga", "Ga", "Ga", "Ga", "As", "As", "As", "As", "As", "In", "In", "In", "In", "In", "As", "As", "As", "As", "As", "Ga", "Ga", "Ga", "Ga", "Ga", "As", "As", "As", "As", "As", "In", "In", "In", "In", "In", "Au", "Au", "Au", "Au", "Au", "Au", "Au", "Au", "Au", "Au", "Au", "Cu", "Cu", "Au", "Au", "Cu", "Au", "Cu", "Au", "Cu", "Au", "Au", "Au", "Au", "Au", "Au", "Au", "Au", "Au", "Au", "Cu", "Au", "Cu", "Au", "Cu", "Au", "Cu", "Au", "Cu", "Au", "Au", "Au", "Au", "Au", "Au", "Au", "Au", "Au", "Au", "Au"], "cartesian_positions_angstrom": [[-0.491, 4.218, -14.553], [-6.302, 5.093, -14.579], [-5.819, 8.076, -14.605], [-3.036, 7.784, -14.561], [-3.574, 4.629, -14.494], [2.831, 6.882, -14.514], [-0.991, 1.335, -14.477], [0.031, 7.434, -14.476], [-2.533, 10.585, -14.46], [0.208, 10.114, -14.436], [-1.74, 6.039, -12.923], [0.844, 2.566, -12.779], [1.198, 5.529, -12.734], [-4.569, 6.548, -12.663], [-2.331, 2.947, -12.665], [-4.299, 9.41, -12.577], [-5.243, 3.609, -12.374], [-3.872, 12.213, -12.488], [-1.4, 8.868, -12.46], [1.571, 8.418, -12.33], [-0.406, 4.27, -10.925], [-3.173, 4.7, -10.748], [-6.32, 5.609, -10.517], [2.144, 6.617, -10.374], [-2.09, 10.413, -10.291], [-2.02, 7.243, -10.27], [-2.245, 1.709, -10.166], [-4.251, 6.198, -8.801], [0.004, 2.018, -8.728], [0.026, 6.307, -8.703], [-4.176, 10.421, -8.682], [-0.09, 10.374, -8.526], [-4.122, 4.199, -7.287], [-4.195, 8.319, -7.344], [0.015, 0.002, -7.256], [0.0, 4.16, -7.35], [-0.028, 8.314, -7.196], [-6.209, 4.161, -5.913], [2.061, 4.15, -5.952], [2.085, 8.306, -5.902], [-2.049, 4.159, -5.938], [-2.141, 8.293, -5.919], [-2.077, 10.385, -4.323], [-6.231, 6.231, -4.323], [2.077, 6.231, -4.323], [-2.077, 2.077, -4.323], [-2.077, 6.231, -4.323], [-4.154, 2.077, -2.726], [-4.154, 6.231, -2.726], [-4.154, 10.385, -2.726], [0.0, 2.077, -2.726], [0.0, 6.231, -2.726], [-4.154, 4.154, -1.363], [-4.154, 8.308, -1.363], [0.0, 0.0, -1.363], [0.0, 4.154, -1.363], [0.0, 8.308, -1.363], [-6.231, 4.154, 0.0], [2.077, 4.154, 0.0], [2.077, 8.308, 0.0], [-2.077, 4.154, 0.0], [-2.077, 8.308, 0.0], [-2.077, 10.385, 1.597], [-6.231, 6.231, 1.597], [2.077, 6.231, 1.597], [-2.077, 2.077, 1.597], [-2.077, 6.231, 1.597], [-4.154, 2.077, 3.195], [-4.154, 6.231, 3.195], [-4.154, 10.385, 3.195], [0.0, 2.077, 3.195], [0.0, 6.231, 3.195], [-4.154, 4.154, 4.557], [-4.154, 8.308, 4.557], [0.0, 0.0, 4.557], [0.0, 4.154, 4.557], [0.0, 8.308, 4.557], [-6.228, 4.157, 5.923], [2.075, 4.143, 5.922], [2.079, 8.312, 5.914], [-2.077, 4.149, 5.929], [-2.078, 8.297, 5.915], [2.062, 6.232, 7.506], [-2.056, 10.375, 7.509], [-2.097, 6.23, 7.534], [-2.056, 2.068, 7.536], [-6.23, 6.226, 7.544], [-4.152, 10.378, 9.068], [-0.008, 6.259, 9.12], [0.013, 10.334, 9.126], [-4.158, 6.187, 9.152], [0.006, 2.102, 9.154], [-4.177, 8.316, 10.445], [-4.129, 12.435, 10.447], [-4.132, 4.07, 10.509], [-0.016, 4.219, 10.51], [0.001, 8.291, 10.548], [-6.234, 4.042, 11.833], [2.087, 4.234, 11.835], [-2.133, 8.306, 11.878], [2.138, 8.271, 11.879], [-2.076, 4.158, 11.906], [-6.218, 6.211, 13.307], [-1.535, 2.038, 13.434], [-2.667, 6.256, 13.469], [-2.403, 10.326, 13.585], [2.422, 6.256, 13.596], [0.399, 2.223, 15.384], [-4.6, 6.015, 15.434], [-4.289, 8.955, 15.462], [-3.961, 11.812, 15.497], [-1.393, 8.412, 15.56], [1.444, 8.099, 15.599], [1.066, 5.121, 15.683], [-5.212, 3.094, 15.729], [-2.42, 2.751, 15.879], [-1.69, 5.57, 15.89], [-6.474, 4.943, 17.401], [-5.966, 7.639, 17.425], [-0.989, 0.964, 17.524], [-3.199, 7.343, 17.514], [2.752, 6.428, 17.539], [-2.72, 10.121, 17.529], [0.139, 9.631, 17.584], [-0.099, 6.868, 17.596], [-0.446, 3.794, 17.605], [-3.622, 4.442, 17.566], [-4.789, 6.013, 19.41], [0.647, 2.223, 19.543], [1.076, 5.182, 19.458], [-1.863, 5.6, 19.347], [-1.486, 8.465, 19.497], [-4.352, 8.925, 19.477], [-3.881, 11.837, 19.388], [1.491, 8.1, 19.462], [-2.313, 2.714, 19.389], [-5.216, 3.118, 19.356], [-6.01, 7.662, 21.332], [-6.35, 4.728, 21.358], [-0.216, 6.827, 21.313], [-0.66, 3.958, 21.32], [-2.683, 10.18, 21.311], [-3.153, 7.17, 21.349], [-1.047, 1.032, 21.323], [2.725, 6.453, 21.311], [-3.528, 4.344, 21.353], [0.217, 9.801, 21.314], [-4.772, 6.004, 23.376], [0.67, 2.265, 23.167], [1.053, 5.232, 23.177], [-1.895, 5.596, 23.267], [-1.447, 8.506, 23.138], [-4.385, 8.907, 23.204], [-3.958, 11.8, 23.171], [1.447, 8.089, 23.229], [-2.268, 2.656, 23.231], [-5.194, 3.075, 23.274]]}}, {"contact_face": "(110)", "contact_strains_percent": [3.6, -2.3], "area_angstrom2": 69.0, "formula": "As32Au43Cu12Ga16In21", "electron_barrier_eV": 0.14, "hole_barrier_eV": 0.38, "interface_energy_J_per_m2": 0.62, "k_mesh": [4, 2, 1], "largest_force_eV_per_angstrom": 0.059, "relaxation_settled": true, "thickest_mixed_layer_angstrom": 0.0, "contact_atoms": 55, "contact_atoms_over_3.6_angstrom_from_the_semiconductors": 35, "structure_from_the_learned_potential": {"lattice_angstrom": [[4.154, 4.154, 0.0], [-8.308, 8.308, 0.0], [-0.222, 0.06, 39.294]], "species": ["Au", "Au", "Au", "Au", "Au", "Au", "Cu", "Au", "Cu", "Cu", "Au", "Au", "Au", "Au", "Au", "Au", "Au", "Au", "In", "In", "In", "In", "In", "As", "As", "As", "As", "Ga", "Ga", "Ga", "Ga", "As", "As", "As", "As", "In", "In", "In", "In", "As", "As", "As", "As", "Ga", "Ga", "Ga", "Ga", "As", "As", "As", "As", "In", "In", "In", "In", "As", "As", "As", "As", "Ga", "Ga", "Ga", "Ga", "As", "As", "As", "As", "In", "In", "In", "In", "As", "As", "As", "As", "Ga", "Ga", "Ga", "Ga", "As", "As", "As", "As", "In", "In", "In", "In", "Au", "Au", "Au", "Au", "Au", "Au", "Au", "Au", "Cu", "Au", "Au", "Cu", "Cu", "Au", "Au", "Au", "Au", "Au", "Au", "Cu", "Cu", "Cu", "Au", "Au", "Au", "Au", "Au", "Au", "Au", "Au", "Au", "Cu", "Cu", "Cu", "Au", "Au", "Au"], "cartesian_positions_angstrom": [[-4.491, 6.688, -15.266], [0.306, 5.84, -15.229], [-1.765, 3.816, -15.129], [-2.426, 8.713, -15.131], [-7.24, 9.316, -15.046], [3.045, 3.21, -15.041], [-0.018, 8.337, -13.926], [-2.102, 6.262, -13.773], [-2.839, 11.024, -13.75], [-1.369, 1.506, -13.726], [0.565, 3.327, -13.602], [-4.759, 9.19, -13.611], [-4.645, 6.59, -12.507], [0.429, 5.919, -12.469], [-7.137, 9.007, -12.17], [2.94, 3.512, -12.165], [-1.693, 3.944, -12.094], [-2.518, 8.558, -12.085], [-0.023, 8.351, -11.069], [-6.496, 6.785, -10.499], [2.314, 5.729, -10.484], [-2.068, 6.252, -10.324], [2.073, 2.094, -10.057], [-4.273, 6.253, -8.776], [0.117, 6.212, -8.758], [-4.092, 10.396, -8.602], [-0.065, 2.079, -8.598], [0.005, 8.313, -7.355], [-4.092, 8.264, -7.289], [0.001, 0.006, -7.23], [-0.056, 4.207, -7.278], [-2.034, 8.293, -5.932], [-6.195, 8.31, -5.93], [2.048, 4.151, -5.925], [-2.115, 4.17, -5.928], [-2.077, 6.231, -4.323], [-6.231, 6.231, -4.323], [2.077, 2.077, -4.323], [2.077, 6.231, -4.323], [0.0, 6.231, -2.726], [-4.154, 6.231, -2.726], [-4.154, 10.385, -2.726], [0.0, 2.077, -2.726], [0.0, 8.308, -1.363], [-4.154, 8.308, -1.363], [0.0, 0.0, -1.363], [0.0, 4.154, -1.363], [-2.077, 8.308, 0.0], [-6.231, 8.308, 0.0], [2.077, 4.154, 0.0], [-2.077, 4.154, 0.0], [-2.077, 6.231, 1.597], [-6.231, 6.231, 1.597], [2.077, 2.077, 1.597], [2.077, 6.231, 1.597], [0.0, 6.231, 3.195], [-4.154, 6.231, 3.195], [-4.154, 10.385, 3.195], [0.0, 2.077, 3.195], [0.0, 8.308, 4.557], [-4.154, 8.308, 4.557], [0.0, 0.0, 4.557], [0.0, 4.154, 4.557], [-2.079, 8.311, 5.922], [-6.231, 8.293, 5.93], [2.079, 4.152, 5.928], [-2.076, 4.15, 5.924], [2.069, 2.067, 7.513], [-2.088, 6.235, 7.51], [2.073, 6.23, 7.526], [-6.221, 6.221, 7.54], [-0.018, 6.253, 9.113], [-4.164, 10.344, 9.128], [0.003, 2.097, 9.127], [-4.139, 6.191, 9.148], [4.123, 4.136, 10.433], [-0.072, 4.201, 10.478], [-4.121, 8.262, 10.499], [-4.118, 4.128, 10.546], [2.043, 4.316, 11.806], [-6.259, 8.253, 11.815], [-2.052, 8.273, 11.919], [-2.056, 4.119, 11.965], [1.775, 2.186, 13.184], [-6.173, 6.212, 13.55], [-1.923, 6.216, 13.617], [-1.888, 2.043, 13.709], [-5.289, 8.66, 14.824], [0.339, 1.354, 15.288], [-4.098, 6.248, 15.363], [0.102, 6.002, 15.438], [-2.65, 8.739, 15.667], [-1.965, 4.117, 15.678], [2.771, 3.073, 15.663], [-7.044, 7.19, 16.795], [0.41, 3.59, 16.992], [2.398, 5.592, 16.992], [-0.267, 8.318, 17.122], [-2.178, 6.379, 17.131], [-4.992, 9.218, 17.266], [0.811, 1.196, 18.295], [-4.7, 6.731, 18.324], [0.104, 5.919, 18.478], [-1.971, 3.852, 18.488], [2.966, 3.28, 18.492], [-2.634, 8.863, 18.498], [2.558, 5.631, 19.888], [-0.234, 8.405, 19.894], [-2.982, 11.24, 19.819], [0.473, 3.503, 19.866], [-2.329, 6.329, 19.88], [-5.112, 9.123, 19.896], [2.857, 3.214, 21.353], [0.796, 1.116, 21.309], [0.126, 5.942, 21.283], [-1.951, 3.888, 21.308], [-2.694, 8.754, 21.309], [-4.784, 6.674, 21.221], [0.459, 3.498, 22.749], [-2.324, 6.325, 22.681], [-5.107, 9.143, 22.748], [2.559, 5.632, 22.747], [-0.242, 8.399, 22.663], [-3.033, 11.175, 22.73]]}, "structure_relaxed_in_r2scan": {"lattice_angstrom": [[4.154, 4.154, 0.0], [-8.308, 8.308, 0.0], [-0.227, 0.065, 39.279]], "species": ["Au", "Au", "Au", "Au", "Au", "Au", "Cu", "Au", "Cu", "Cu", "Au", "Au", "Au", "Au", "Au", "Au", "Au", "Au", "In", "In", "In", "In", "In", "As", "As", "As", "As", "Ga", "Ga", "Ga", "Ga", "As", "As", "As", "As", "In", "In", "In", "In", "As", "As", "As", "As", "Ga", "Ga", "Ga", "Ga", "As", "As", "As", "As", "In", "In", "In", "In", "As", "As", "As", "As", "Ga", "Ga", "Ga", "Ga", "As", "As", "As", "As", "In", "In", "In", "In", "As", "As", "As", "As", "Ga", "Ga", "Ga", "Ga", "As", "As", "As", "As", "In", "In", "In", "In", "Au", "Au", "Au", "Au", "Au", "Au", "Au", "Au", "Cu", "Au", "Au", "Cu", "Cu", "Au", "Au", "Au", "Au", "Au", "Au", "Cu", "Cu", "Cu", "Au", "Au", "Au", "Au", "Au", "Au", "Au", "Au", "Au", "Cu", "Cu", "Cu", "Au", "Au", "Au"], "cartesian_positions_angstrom": [[-4.505, 6.699, -15.276], [0.324, 5.83, -15.229], [-1.769, 3.83, -15.15], [-2.412, 8.703, -15.152], [-7.229, 9.3, -15.075], [3.037, 3.234, -15.064], [-0.016, 8.343, -13.96], [-2.101, 6.26, -13.798], [-2.842, 11.018, -13.768], [-1.37, 1.512, -13.736], [0.568, 3.327, -13.649], [-4.762, 9.193, -13.677], [-4.626, 6.598, -12.513], [0.4, 5.924, -12.462], [-7.137, 9.028, -12.196], [2.949, 3.486, -12.174], [-1.678, 3.944, -12.106], [-2.54, 8.565, -12.11], [-0.029, 8.373, -11.122], [-6.484, 6.807, -10.521], [2.309, 5.721, -10.512], [-2.064, 6.261, -10.3], [2.069, 2.077, -10.067], [-4.259, 6.269, -8.732], [0.107, 6.188, -8.716], [-4.083, 10.384, -8.6], [-0.078, 2.086, -8.59], [0.005, 8.309, -7.346], [-4.096, 8.273, -7.267], [-0.002, 0.001, -7.239], [-0.057, 4.196, -7.258], [-2.041, 8.299, -5.918], [-6.203, 8.315, -5.921], [2.052, 4.145, -5.916], [-2.112, 4.163, -5.912], [-2.077, 6.231, -4.323], [-6.231, 6.231, -4.323], [2.077, 2.077, -4.323], [2.077, 6.231, -4.323], [0.0, 6.231, -2.726], [-4.154, 6.231, -2.726], [-4.154, 10.385, -2.726], [0.0, 2.077, -2.726], [0.0, 8.308, -1.363], [-4.154, 8.308, -1.363], [0.0, 0.0, -1.363], [0.0, 4.154, -1.363], [-2.077, 8.308, 0.0], [-6.231, 8.308, 0.0], [2.077, 4.154, 0.0], [-2.077, 4.154, 0.0], [-2.077, 6.231, 1.597], [-6.231, 6.231, 1.597], [2.077, 2.077, 1.597], [2.077, 6.231, 1.597], [0.0, 6.231, 3.195], [-4.154, 6.231, 3.195], [-4.154, 10.385, 3.195], [0.0, 2.077, 3.195], [0.0, 8.308, 4.557], [-4.154, 8.308, 4.557], [0.0, 0.0, 4.557], [0.0, 4.154, 4.557], [-2.079, 8.315, 5.918], [-6.232, 8.294, 5.921], [2.08, 4.15, 5.921], [-2.076, 4.151, 5.915], [2.069, 2.064, 7.512], [-2.084, 6.234, 7.508], [2.074, 6.23, 7.519], [-6.219, 6.225, 7.54], [-0.012, 6.25, 9.1], [-4.163, 10.346, 9.115], [-0.002, 2.092, 9.114], [-4.135, 6.198, 9.135], [4.112, 4.135, 10.426], [-0.07, 4.194, 10.469], [-4.111, 8.267, 10.497], [-4.122, 4.13, 10.532], [2.038, 4.32, 11.798], [-6.259, 8.264, 11.776], [-2.043, 8.273, 11.908], [-2.059, 4.122, 11.93], [1.782, 2.181, 13.189], [-6.221, 6.238, 13.534], [-1.921, 6.203, 13.625], [-1.894, 2.06, 13.714], [-5.259, 8.678, 14.832], [0.342, 1.336, 15.298], [-4.123, 6.252, 15.356], [0.096, 6.017, 15.456], [-2.628, 8.749, 15.658], [-1.987, 4.113, 15.688], [2.769, 3.075, 15.666], [-7.031, 7.195, 16.808], [0.404, 3.59, 16.996], [2.397, 5.584, 17.014], [-0.265, 8.322, 17.159], [-2.198, 6.389, 17.141], [-4.995, 9.22, 17.293], [0.816, 1.197, 18.314], [-4.71, 6.726, 18.356], [0.102, 5.903, 18.489], [-1.966, 3.85, 18.5], [2.963, 3.273, 18.495], [-2.643, 8.856, 18.5], [2.558, 5.638, 19.88], [-0.241, 8.396, 19.89], [-2.985, 11.228, 19.801], [0.475, 3.502, 19.884], [-2.328, 6.331, 19.859], [-5.117, 9.122, 19.913], [2.861, 3.219, 21.339], [0.792, 1.108, 21.3], [0.132, 5.949, 21.279], [-1.942, 3.908, 21.306], [-2.706, 8.741, 21.306], [-4.785, 6.66, 21.219], [0.467, 3.486, 22.76], [-2.324, 6.326, 22.687], [-5.108, 9.153, 22.743], [2.57, 5.653, 22.731], [-0.245, 8.397, 22.646], [-3.046, 11.164, 22.71]]}}, {"contact_face": "(111)", "contact_strains_percent": [3.6, -0.3], "area_angstrom2": 86.3, "formula": "As39Au55Cu15Ga20In24", "electron_barrier_eV": 0.1, "hole_barrier_eV": 0.42, "interface_energy_J_per_m2": 0.73, "rough_electron_barriers_at_the_semiconductors_upper_and_lower_faces_from_the_field_in_its_middle_eV": [0.17, 0.03], "depth_of_the_deepest_atom_whose_bonding_differs_from_the_bulks_angstrom": 4.4, "k_mesh": [6, 2, 1], "largest_force_eV_per_angstrom": 0.046, "relaxation_settled": true, "thickest_mixed_layer_angstrom": 3.0, "contact_atoms": 70, "contact_atoms_over_3.6_angstrom_from_the_semiconductors": 39, "structure_from_the_learned_potential": {"lattice_angstrom": [[4.154, 4.154, 0.0], [-12.462, 8.308, 0.0], [-0.102, -2.748, 38.305]], "species": ["Cu", "Au", "Au", "Au", "Cu", "Au", "Au", "Cu", "Au", "Au", "Au", "Au", "Au", "Cu", "Au", "Au", "In", "Cu", "Au", "In", "Au", "Au", "Au", "Au", "As", "As", "As", "As", "Au", "In", "Cu", "Au", "Ga", "Ga", "Ga", "Ga", "Ga", "As", "As", "As", "As", "As", "In", "In", "In", "In", "In", "As", "As", "As", "As", "As", "Ga", "Ga", "Ga", "Ga", "Ga", "As", "As", "As", "As", "As", "In", "In", "In", "In", "In", "As", "As", "As", "As", "As", "Ga", "Ga", "Ga", "Ga", "Ga", "As", "As", "As", "As", "As", "In", "In", "In", "In", "In", "As", "As", "As", "As", "As", "Ga", "Ga", "Ga", "Ga", "Ga", "As", "As", "As", "As", "As", "In", "In", "In", "In", "In", "Au", "Au", "Au", "In", "Au", "Au", "Au", "Au", "Au", "Au", "Au", "Au", "Au", "Au", "Au", "Au", "Au", "Au", "Au", "Cu", "Cu", "Cu", "Cu", "Cu", "Cu", "Au", "Au", "Au", "Au", "Au", "Au", "Au", "Au", "Au", "Cu", "Cu", "Cu", "Au", "Au", "Au", "Au", "Au", "Au", "Au", "Au", "Au"], "cartesian_positions_angstrom": [[-0.269, 4.465, -13.661], [-1.028, 7.138, -13.518], [-3.154, 5.041, -13.77], [-3.846, 7.816, -13.777], [-5.853, 5.784, -13.715], [-9.35, 9.284, -13.678], [0.358, 1.732, -13.536], [-7.264, 11.314, -13.654], [-2.479, 2.288, -13.55], [2.485, 3.688, -13.56], [-8.686, 6.446, -13.754], [-6.602, 8.634, -13.709], [-1.671, 4.061, -11.467], [0.198, 6.023, -11.23], [-4.518, 4.652, -11.324], [-7.425, 5.194, -11.487], [-2.491, 6.736, -11.006], [-6.061, 10.095, -11.53], [-10.926, 8.532, -11.383], [0.965, 3.154, -11.023], [-5.449, 7.502, -11.448], [-8.753, 10.668, -11.211], [-8.243, 7.912, -11.281], [-1.314, 1.039, -11.165], [-4.433, 5.612, -8.933], [-7.953, 10.513, -8.802], [-0.423, 6.126, -8.717], [-0.142, 2.114, -8.761], [-9.581, 6.539, -8.975], [-6.88, 6.645, -9.136], [-2.394, 2.531, -9.332], [-2.785, 7.343, -8.144], [-8.481, 8.474, -7.41], [-3.959, 3.888, -7.195], [-4.785, 8.671, -7.664], [-0.028, 0.048, -7.367], [0.0, 4.121, -7.328], [-10.45, 8.338, -5.95], [-6.057, 4.13, -5.924], [-6.446, 8.301, -5.928], [2.08, 4.155, -5.975], [-1.961, 4.141, -5.868], [-6.231, 10.385, -4.323], [-2.077, 6.231, -4.323], [-6.231, 6.231, -4.323], [-10.385, 10.385, -4.323], [-2.077, 2.077, -4.323], [-8.308, 6.231, -2.726], [0.0, 6.231, -2.726], [-4.154, 6.231, -2.726], [-8.308, 10.385, -2.726], [0.0, 2.077, -2.726], [-8.308, 8.308, -1.363], [-4.154, 4.154, -1.363], [-4.154, 8.308, -1.363], [0.0, 0.0, -1.363], [0.0, 4.154, -1.363], [-10.385, 8.308, 0.0], [-6.231, 4.154, 0.0], [-6.231, 8.308, 0.0], [2.077, 4.154, 0.0], [-2.077, 4.154, 0.0], [-6.231, 10.385, 1.597], [-2.077, 6.231, 1.597], [-6.231, 6.231, 1.597], [-10.385, 10.385, 1.597], [-2.077, 2.077, 1.597], [-8.308, 6.231, 3.195], [0.0, 6.231, 3.195], [-4.154, 6.231, 3.195], [-8.308, 10.385, 3.195], [0.0, 2.077, 3.195], [-8.308, 8.308, 4.557], [-4.154, 4.154, 4.557], [-4.154, 8.308, 4.557], [0.0, 0.0, 4.557], [0.0, 4.154, 4.557], [-10.387, 8.303, 5.924], [-6.231, 4.146, 5.927], [-6.227, 8.294, 5.922], [2.075, 4.16, 5.922], [-2.078, 4.153, 5.927], [2.056, 2.082, 7.512], [-6.224, 10.372, 7.515], [-2.088, 2.078, 7.53], [-2.078, 6.226, 7.533], [-6.224, 6.22, 7.528], [-8.317, 10.378, 9.091], [-0.012, 2.09, 9.131], [-8.304, 6.22, 9.124], [-4.15, 6.199, 9.143], [-0.004, 6.227, 9.148], [-8.311, 12.448, 10.448], [-8.333, 8.313, 10.464], [-4.133, 8.287, 10.478], [-0.012, 4.16, 10.519], [-4.16, 4.133, 10.537], [2.099, 4.159, 11.839], [-6.237, 8.336, 11.816], [-10.415, 8.305, 11.847], [-2.085, 8.246, 11.896], [-2.077, 4.156, 11.949], [-1.852, 2.048, 13.532], [-6.384, 6.257, 13.404], [2.104, 2.096, 13.498], [-6.27, 10.374, 13.509], [-2.072, 6.21, 13.653], [0.18, 5.238, 15.083], [-4.333, 6.366, 15.236], [-8.315, 6.9, 15.236], [-4.142, 3.708, 15.473], [-8.428, 9.87, 15.373], [0.149, 2.546, 15.445], [-10.878, 8.24, 15.412], [2.936, 4.24, 15.442], [-6.859, 4.393, 15.561], [-5.978, 8.603, 15.694], [-1.19, 4.444, 17.529], [-6.659, 6.154, 17.689], [-9.523, 6.6, 17.759], [1.497, 3.796, 17.755], [-4.39, 8.053, 17.869], [-10.206, 9.436, 17.814], [-3.229, 2.444, 17.781], [-8.18, 11.476, 17.81], [-3.828, 5.229, 17.839], [-0.577, 1.702, 17.868], [-7.533, 8.74, 17.838], [-1.806, 7.241, 17.804], [-4.146, 9.65, 20.046], [-2.741, 4.003, 20.039], [2.739, 2.666, 20.092], [-9.029, 8.22, 20.096], [-6.22, 7.556, 20.04], [-6.946, 10.304, 20.084], [-3.474, 6.778, 20.152], [-0.751, 6.046, 19.998], [-5.598, 4.745, 20.006], [2.034, 5.378, 20.112], [0.661, 0.573, 20.129], [-0.038, 3.318, 20.068], [-5.098, 6.306, 22.31], [0.46, 4.869, 22.347], [-10.625, 7.728, 22.423], [-5.753, 9.121, 22.33], [-2.964, 8.407, 22.347], [-7.844, 7.039, 22.324], [-4.352, 3.521, 22.231], [-1.575, 2.862, 22.382], [-2.243, 5.6, 22.385], [1.189, 2.145, 22.411], [-8.51, 9.816, 22.411], [3.219, 4.243, 22.448]]}, "structure_relaxed_in_r2scan": {"lattice_angstrom": [[4.154, 4.154, 0.0], [-12.462, 8.308, 0.0], [-0.08, -2.771, 38.286]], "species": ["Cu", "Au", "Au", "Au", "Cu", "Au", "Au", "Cu", "Au", "Au", "Au", "Au", "Au", "Cu", "Au", "Au", "In", "Cu", "Au", "In", "Au", "Au", "Au", "Au", "As", "As", "As", "As", "Au", "In", "Cu", "Au", "Ga", "Ga", "Ga", "Ga", "Ga", "As", "As", "As", "As", "As", "In", "In", "In", "In", "In", "As", "As", "As", "As", "As", "Ga", "Ga", "Ga", "Ga", "Ga", "As", "As", "As", "As", "As", "In", "In", "In", "In", "In", "As", "As", "As", "As", "As", "Ga", "Ga", "Ga", "Ga", "Ga", "As", "As", "As", "As", "As", "In", "In", "In", "In", "In", "As", "As", "As", "As", "As", "Ga", "Ga", "Ga", "Ga", "Ga", "As", "As", "As", "As", "As", "In", "In", "In", "In", "In", "Au", "Au", "Au", "In", "Au", "Au", "Au", "Au", "Au", "Au", "Au", "Au", "Au", "Au", "Au", "Au", "Au", "Au", "Au", "Cu", "Cu", "Cu", "Cu", "Cu", "Cu", "Au", "Au", "Au", "Au", "Au", "Au", "Au", "Au", "Au", "Cu", "Cu", "Cu", "Au", "Au", "Au", "Au", "Au", "Au", "Au", "Au", "Au"], "cartesian_positions_angstrom": [[-0.256, 4.462, -13.666], [-1.036, 7.138, -13.506], [-3.161, 5.049, -13.765], [-3.847, 7.83, -13.797], [-5.866, 5.785, -13.708], [-9.361, 9.272, -13.671], [0.358, 1.706, -13.534], [-7.269, 11.311, -13.659], [-2.49, 2.293, -13.576], [2.477, 3.672, -13.59], [-8.7, 6.454, -13.749], [-6.606, 8.633, -13.732], [-1.659, 4.053, -11.478], [0.204, 6.007, -11.255], [-4.476, 4.673, -11.319], [-7.465, 5.202, -11.499], [-2.477, 6.766, -10.977], [-6.072, 10.062, -11.56], [-10.905, 8.509, -11.37], [0.923, 3.09, -11.008], [-5.424, 7.46, -11.478], [-8.767, 10.693, -11.234], [-8.204, 7.945, -11.295], [-1.332, 1.004, -11.218], [-4.453, 5.586, -8.899], [-7.971, 10.543, -8.81], [-0.387, 6.128, -8.668], [-0.138, 2.137, -8.693], [-9.59, 6.518, -9.02], [-6.899, 6.609, -9.148], [-2.364, 2.487, -9.364], [-2.816, 7.24, -8.03], [-8.48, 8.473, -7.456], [-3.95, 3.878, -7.176], [-4.826, 8.636, -7.698], [0.003, 0.054, -7.369], [0.037, 4.128, -7.291], [-10.432, 8.335, -5.942], [-6.025, 4.129, -5.91], [-6.473, 8.303, -5.911], [2.115, 4.162, -5.955], [-1.941, 4.149, -5.858], [-6.231, 10.385, -4.323], [-2.077, 6.231, -4.323], [-6.231, 6.231, -4.323], [-10.385, 10.385, -4.323], [-2.077, 2.077, -4.323], [-8.308, 6.231, -2.726], [0.0, 6.231, -2.726], [-4.154, 6.231, -2.726], [-8.308, 10.385, -2.726], [0.0, 2.077, -2.726], [-8.308, 8.308, -1.363], [-4.154, 4.154, -1.363], [-4.154, 8.308, -1.363], [0.0, 0.0, -1.363], [0.0, 4.154, -1.363], [-10.385, 8.308, 0.0], [-6.231, 4.154, 0.0], [-6.231, 8.308, 0.0], [2.077, 4.154, 0.0], [-2.077, 4.154, 0.0], [-6.231, 10.385, 1.597], [-2.077, 6.231, 1.597], [-6.231, 6.231, 1.597], [-10.385, 10.385, 1.597], [-2.077, 2.077, 1.597], [-8.308, 6.231, 3.195], [0.0, 6.231, 3.195], [-4.154, 6.231, 3.195], [-8.308, 10.385, 3.195], [0.0, 2.077, 3.195], [-8.308, 8.308, 4.557], [-4.154, 4.154, 4.557], [-4.154, 8.308, 4.557], [0.0, 0.0, 4.557], [0.0, 4.154, 4.557], [-10.389, 8.307, 5.92], [-6.231, 4.147, 5.919], [-6.229, 8.297, 5.916], [2.075, 4.163, 5.918], [-2.076, 4.155, 5.921], [2.054, 2.085, 7.512], [-6.228, 10.374, 7.513], [-2.082, 2.082, 7.531], [-2.072, 6.228, 7.531], [-6.222, 6.222, 7.521], [-8.323, 10.381, 9.087], [-0.009, 2.1, 9.133], [-8.305, 6.221, 9.106], [-4.149, 6.203, 9.127], [0.002, 6.236, 9.139], [-8.311, 12.454, 10.446], [-8.33, 8.31, 10.45], [-4.132, 8.289, 10.462], [-0.011, 4.177, 10.521], [-4.153, 4.143, 10.528], [2.104, 4.19, 11.837], [-6.24, 8.338, 11.782], [-10.414, 8.294, 11.824], [-2.087, 8.261, 11.87], [-2.072, 4.184, 11.931], [-1.844, 2.097, 13.562], [-6.419, 6.272, 13.398], [2.124, 2.093, 13.466], [-6.254, 10.357, 13.505], [-2.063, 6.246, 13.675], [0.17, 5.243, 15.068], [-4.367, 6.393, 15.234], [-8.334, 6.805, 15.26], [-4.035, 3.728, 15.451], [-8.437, 9.918, 15.361], [0.222, 2.536, 15.462], [-10.846, 8.244, 15.435], [2.908, 4.273, 15.475], [-6.768, 4.358, 15.582], [-6.039, 8.571, 15.705], [-1.191, 4.453, 17.552], [-6.672, 6.171, 17.694], [-9.53, 6.571, 17.78], [1.494, 3.801, 17.801], [-4.372, 8.052, 17.871], [-10.199, 9.434, 17.847], [-3.21, 2.444, 17.794], [-8.177, 11.47, 17.809], [-3.846, 5.196, 17.864], [-0.59, 1.688, 17.878], [-7.553, 8.743, 17.857], [-1.792, 7.224, 17.827], [-4.156, 9.646, 20.045], [-2.73, 4.003, 20.057], [2.742, 2.665, 20.09], [-9.036, 8.211, 20.098], [-6.211, 7.565, 20.035], [-6.952, 10.3, 20.075], [-3.484, 6.752, 20.15], [-0.749, 6.041, 19.996], [-5.637, 4.75, 19.997], [2.03, 5.375, 20.131], [0.655, 0.565, 20.118], [-0.041, 3.307, 20.068], [-5.091, 6.294, 22.303], [0.465, 4.855, 22.334], [-10.627, 7.709, 22.407], [-5.754, 9.114, 22.32], [-2.968, 8.384, 22.335], [-7.842, 7.026, 22.303], [-4.34, 3.518, 22.207], [-1.558, 2.85, 22.384], [-2.212, 5.591, 22.378], [1.205, 2.129, 22.389], [-8.498, 9.81, 22.391], [3.235, 4.232, 22.446]]}}], "notes_on_the_results": {"notes": ["at electron barriers under 0.17 eV the Fermi level is inside r²SCAN's own conduction band, whose electrons may hold the barrier up", "in 1 of its 4 cells the two crystals have mixed, so the interface isn't abrupt: the barrier there is that of the mixed layer found, and not of the contact's own crystal and face, and the interface energy includes the heat of that reaction, as far as this thin cell and short search let it go", "the search could add or remove atoms at the chemical potentials given, as if from a reservoir, and the interface energy includes what that gained; had the two crystals been their only source, with pure elements left over or the alloy's proportions shifted, the same cells would give 0.77 J/m², or less if those elements reacted in turn", "along (001) this ordered alloy is a stack of pure planes, and the search tried only three of each face's four endings, so which parent compound's layer meets the contact, and a surplus of up to a plane, may come from that limit or from only a slight preference", "the calculated gap is 0.2 to 0.4 eV narrower than the measured one"]}, "run_times": ["structure search with the learned potential PET-MAD, 4 runs (124 to 157 atoms): 431 to 782 s each on 16 vCPUs (AMD EPYC, Intel Xeon).", "r²SCAN relaxation in our DFT code, 4 runs (124 to 157 atoms): 162 to 271 s each on 16 vCPUs (AMD EPYC).", "r²SCAN single point in our DFT code (124 atoms): 1,641 s on 16 vCPUs (AMD EPYC).", "r²SCAN single point in our DFT code, 2 runs (153 to 157 atoms): 166 to 270 s each on 60 vCPUs (AMD EPYC).", "r²SCAN single point in our DFT code (124 atoms): 171 s on 16 vCPUs (AMD EPYC)."]}